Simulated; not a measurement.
{"formula": "Bi2Te3", "space_group": "R-3m", "property": "the band gap in LAK, TASK, mTASK or HLE17, semilocal stand-ins for a hybrid", "method": {"name": "a meta-GGA made for gaps, starting from the crystal as relaxed in r²SCAN+rVV10", "program": "VASP 6.6.1", "settings": {"functional": "LAK"}, "run_in": "LAK", "in_general": "Each meta-GGA is self-consistent on the ground state's structure and magnetic order, without spin–orbit coupling. In our tests against measured gaps, mean errors for s–p semiconductors and wide-gap insulators were: TASK +0.1 and −0.5 eV, mTASK +0.4 and +0.5, LAK −0.2 and −2.4, HLE17 −0.3 and −1.7, and r²SCAN −0.6 and −2.5. All were low for oxides with empty d shells, and TASK averaged −0.7 in oxides and fluorides. VASP gives the levels, and our own scripts find the band edges. Any check in GPAW calls Libxc through a wrapper of our own for LAK and HLE17, and makes some of its PAW files afresh."}, "values": {"band_gap_in_LAK_in_eV": 0.83, "excess_of_the_least_direct_gap_over_the_band_gap_in_LAK_in_eV": 0}, "structure": {"cell": {"a": 4.393, "c": 31.47}, "sites": [["Bi", "6c", 0, 0, 0.3982], ["Te", "3a", 0, 0, 0], ["Te", "6c", 0, 0, 0.2141]], "relaxed_in": "r²SCAN+rVV10", "starting_structure": "a measured one from the Crystallography Open Database"}, "notes_on_the_results": {"notes": ["Band gap in LAK, by VASP, on the structure that r²SCAN+rVV10 gave: 0.83 eV, direct, at Γ.", "Band gap in r²SCAN+rVV10 itself, by our DFT code in the ground state: 0.70 eV, direct, at Γ."]}, "run_times": {"this_calculation": ["VASP, LAK ground state and band-edge search (5 atoms, 121 k-points): 92 s on 16 vCPUs (AMD EPYC)."]}}